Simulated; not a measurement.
{"material": "P4/mmm Sr₂Nb₅O₉(001) on Fddd TiGe₂(111)", "family": "joints between two conductors", "design": {"substrate": "TiGe2", "film": "Sr2Nb5O9", "fit": 1}, "method": "One abrupt interface between two stoichiometric slabs in vacuum, at 0 K, with the film strained to the substrate. Indices are on the axes of each space group's standard setting. Each crystal was relaxed beforehand in r²SCAN+rVV10 in VASP. The learned potential PET-MAD ranked its faces and endings, and with D3 chose the arrangement, and but for magnetic metals and some other magnets set the film's thinning and inner displacements and each slab's far face, which DFT holds as they are. r²SCAN+rVV10 in our DFT code (PAW, 480 eV, dipole correction) relaxed up to 6 Å on each side of the interface, and the same atoms of each slab alone, for up to three pairs of endings. The values are those of the pair with the highest work of separation less the cost of its two cuts, which is the potential's less what the bare slabs gain in DFT.", "check_against_measurements": {"summary": "The works were compared with published values for 30 pairs. The 6 pairs of solid elements, whose values rest on estimated surface energies, were 0.27 J/m² off (root mean square), but the 24 of a metal on a carbide, nitride or boride, mostly measured as liquid drops and then raised by 28% (the median by which the solid metals' calculated surface energies exceed their liquids' measured surface tensions), were 1.3 J/m² too high on average, and their differences hardly beat predicting none (1.15 against 1.26 J/m²). The work functions of 41 faces, nearly all of elements, were 0.31 eV off, and 0.11 eV too low on average. Works between other compounds, and the distance, are unchecked. About a fifth of the library was added after this comparison: most of its magnets, ordered alloys and semimetals, every crystal of over 24 atoms, and those with Pr, Nd or a noble gas.", "properties": {"work of separation": {"bar": "missed, with an error in a change of 1.18 J/m², against a bar of 0.45 and 1.44 for predicting no change", "least_change_taken_as_resolved": "1.45 J/m²"}, "contact potential": {"bar": "missed, with an error in a change of 0.41 eV, against a bar of 0.30 and 0.82 for predicting no change", "least_change_taken_as_resolved": "0.45 eV"}}}, "warnings": ["Nothing tests how far the two crystals would react in time, or whether this interface could be grown. Other faces, endings or oxygen contents can give very different values."], "substrate": {"formula": "TiGe2", "space_group": "Fddd", "lattice_lengths_A": [5.016, 8.589, 8.74], "face": "(111)", "cells_in_the_ending": 1, "outer_planes_before_relaxing": "Ge, Ge at 1.0 Å, Ti at 1.3 Å, Ti at 2.3 Å", "on_the_relaxed_bare_face": "each element's outermost atom lies at a depth of 0.0 Å for Ge and 1.1 Å for Ti", "bare_work_function_eV": 4.46}, "film": {"formula": "Sr2Nb5O9", "space_group": "P4/mmm", "lattice_lengths_A": [4.14, 4.14, 12.001], "face": "(001)", "cells_in_the_ending": 1, "outer_planes_before_relaxing": "SrO, NbO₂ at 2.0 Å", "on_the_relaxed_bare_face": "each element's outermost atom lies at a depth of 0.0 Å for O, 0.2 Å for Sr and 1.9 Å for Nb", "note": "The lattice lengths are the unstrained crystal's, and the bare levels the strained film's.", "bare_work_function_eV": 2.1}, "fit": "6 cells of Sr₂Nb₅O₉(001) on 4 of TiGe₂(111), with [100] along [2-1-1], in 97.0 Å² and 168 atoms; the film is strained by −1.2% and −4.5% in the plane and +1.8% along its normal", "values": {"work_of_separation_J_per_m2": 1.22, "shortest_distance_across_A": 2.74, "contact_potential_eV": -2.37}, "standard_errors": {}, "definitions": {"work_of_separation_J_per_m2": "The energy to part the interface into two relaxed slabs, with the film still strained.", "shortest_distance_across_A": "The shortest distance between an atom of the substrate and one of the film.", "contact_potential_eV": "The film's work function less the substrate's, on the bare faces that join."}, "search": ["the learned potential PET-MAD, with D3's dispersion, relaxed 32 placings of 2 pairs of endings, and has a work of separation of 1.30 J/m² for this one", "TiGe₂ ends, before relaxing and in one cell of its face, in Ge, Ge at 1.0 Å, Ti at 1.3 Å, Ti at 2.3 Å", "Sr₂Nb₅O₉ ends, before relaxing and in one cell of its face, in SrO, NbO₂ at 2.0 Å"], "other_endings": ["in the same DFT with Sr₂Nb₅O₉ ending in NbO₂, Nb₂O at 2.1 Å, which ranks 0.19 J/m² behind: contact potential −1.84 eV and work of separation 1.03 J/m², with a bare work function of 2.62 eV for Sr₂Nb₅O₉ and Nb–Ge nearest across (its joined cell's furthest atom, of Ge, moved 0.80 Å)"], "bonding": "shortest distance across 2.74 Å (O–Ge, the film's atom first); contacts within 1.17 times their covalent radii and 0.7 Å of both atoms' shortest: Sr–Ge 8.2 per nm² at 3.15–3.64 Å, Sr–Ti 2.1 per nm² at 3.54–3.58 Å", "structure": {"cell_A": [[6.238, 4.877, 0.0], [-7.417, 9.754, 0.0], [0.0, 0.0, 38.4]], "symbols": "Ge Ge Ti Ti Ge Ge Ge Ge Ti Ti Ge Ge Ge Ge Ti Ti Ge Ge Ge Ge Ti Ti Ge Ge Ge Ge Ti Ti Ge Ge Ge Ge Ti Ti Ge Ge Ge Ge Ti Ti Ge Ge Ge Ge Ti Ti Ge Ge Ge Ge Ti Ti Ge Ge Ge Ge Ti Ti Ge Ge Ge Ge Ti Ti Ge Ge Ge Ge Ti Ti Ge Ge O O Nb Nb Nb O Nb O O Sr O Nb O O O Sr O O Nb Nb Nb O Nb O O Sr O Nb O O O Sr O O Nb Nb Nb O Nb O O Sr O Nb O O O Sr O O Nb Nb Nb O Nb O O Sr O Nb O O O Sr O O Nb Nb Nb O Nb O O Sr O Nb O O O Sr O O Nb Nb Nb O Nb O O Sr O Nb O O O Sr", "substrate_atoms": 72, "positions_from_the_learned_potential_A": [[-2.41, 7.51, 7.41], [-0.98, 5.35, 8.05], [0.14, 7.7, 8.48], [-2.32, 9.71, 9.36], [-2.32, 7.08, 9.86], [0.13, 9.08, 10.66], [0.16, 6.47, 11.01], [-2.36, 8.44, 12.03], [-2.37, 5.82, 12.31], [0.08, 7.76, 13.3], [0.04, 5.15, 13.58], [-2.47, 7.09, 14.61], [-1.16, 9.33, 15.01], [-0.0, 6.49, 15.71], [1.3, 8.73, 16.23], [-2.4, 5.85, 17.13], [-1.5, 8.25, 17.78], [0.18, 6.14, 18.11], [-1.15, 12.39, 7.41], [0.29, 10.23, 8.05], [-4.84, 7.7, 8.48], [-7.29, 9.71, 9.36], [-1.06, 11.96, 9.86], [-4.84, 9.08, 10.66], [-4.82, 6.47, 11.01], [-1.09, 13.32, 12.03], [-1.1, 10.7, 12.31], [-4.88, 7.76, 13.3], [1.31, 10.04, 13.62], [-1.2, 11.95, 14.61], [-6.16, 9.33, 14.95], [1.28, 11.39, 15.82], [-3.7, 8.78, 16.21], [-1.13, 10.71, 17.15], [-0.08, 13.08, 17.62], [1.42, 10.68, 18.2], [1.3, 2.63, 7.41], [-4.68, 10.23, 8.05], [-3.57, 12.58, 8.48], [1.39, 4.83, 9.36], [1.39, 2.21, 9.86], [3.84, 4.21, 10.66], [-3.55, 11.34, 11.01], [1.35, 3.56, 12.03], [-6.08, 10.7, 12.31], [-3.61, 12.64, 13.28], [-3.66, 10.04, 13.6], [1.25, 2.21, 14.6], [2.54, 4.46, 14.94], [-3.68, 11.41, 15.78], [5.0, 3.91, 16.24], [-6.1, 10.72, 17.08], [2.39, 3.35, 17.6], [-3.55, 10.82, 18.2], [2.56, 7.51, 7.41], [4.0, 5.35, 8.05], [-1.13, 2.83, 8.48], [-3.58, 4.83, 9.36], [2.65, 7.08, 9.86], [-1.13, 4.21, 10.66], [-1.11, 1.59, 11.01], [2.62, 8.44, 12.03], [2.61, 5.82, 12.31], [-1.18, 2.88, 13.29], [5.03, 5.16, 13.6], [2.52, 7.09, 14.58], [-2.43, 4.46, 14.96], [-1.25, 1.65, 15.79], [0.05, 3.88, 16.23], [2.6, 5.85, 17.06], [3.64, 8.21, 17.62], [5.19, 6.04, 18.25], [-1.36, 10.86, 30.99], [-1.03, 13.71, 30.96], [0.2, 12.08, 30.86], [-1.36, 10.86, 28.88], [-1.03, 13.7, 28.89], [-2.6, 12.48, 28.71], [0.2, 12.08, 26.81], [-1.36, 10.86, 26.68], [-1.04, 13.7, 26.68], [-2.59, 12.47, 24.86], [0.12, 11.85, 24.71], [0.22, 12.11, 22.74], [-1.28, 10.83, 22.33], [-1.17, 13.59, 23.03], [0.3, 12.65, 20.92], [-2.25, 12.54, 20.6], [1.11, 7.61, 30.99], [1.44, 10.46, 30.96], [2.67, 8.83, 30.86], [1.11, 7.61, 28.88], [1.44, 10.45, 28.89], [-0.12, 9.23, 28.71], [2.67, 8.82, 26.81], [1.11, 7.61, 26.68], [1.44, 10.45, 26.68], [-0.11, 9.22, 24.82], [2.84, 8.97, 24.66], [2.72, 8.83, 22.65], [1.15, 7.6, 23.11], [1.46, 10.48, 22.57], [2.44, 8.43, 20.83], [0.03, 8.97, 20.63], [3.58, 4.36, 30.99], [3.91, 7.21, 30.96], [5.15, 5.58, 30.86], [3.59, 4.36, 28.88], [3.91, 7.2, 28.89], [2.35, 5.98, 28.71], [5.14, 5.57, 26.81], [3.58, 4.35, 26.68], [3.91, 7.2, 26.68], [2.37, 5.94, 24.8], [5.07, 5.64, 24.73], [5.19, 5.58, 22.75], [3.43, 4.57, 22.77], [4.11, 7.31, 22.68], [5.24, 5.24, 20.86], [2.57, 5.92, 20.58], [-4.48, 8.43, 30.99], [-4.15, 11.27, 30.96], [-2.92, 9.64, 30.86], [-4.48, 8.42, 28.88], [-4.15, 11.26, 28.89], [-5.71, 10.04, 28.71], [-2.92, 9.64, 26.81], [-4.48, 8.42, 26.68], [-4.15, 11.26, 26.68], [-5.7, 10.08, 24.8], [-2.75, 9.79, 24.66], [-2.89, 9.7, 22.66], [-4.44, 8.42, 23.12], [-4.01, 11.42, 22.64], [-3.32, 9.45, 20.84], [-5.73, 10.27, 20.59], [-2.01, 5.17, 30.99], [-1.68, 8.02, 30.96], [-0.44, 6.39, 30.86], [-2.0, 5.17, 28.88], [-1.68, 8.01, 28.89], [-3.24, 6.79, 28.71], [-0.45, 6.39, 26.81], [-2.01, 5.17, 26.68], [-1.68, 8.01, 26.68], [-3.26, 6.79, 24.83], [-0.68, 6.37, 24.71], [-0.41, 6.39, 22.75], [-2.04, 5.26, 22.34], [-1.62, 8.05, 22.6], [0.07, 6.37, 20.9], [-3.39, 7.03, 20.76], [0.46, 1.92, 30.99], [0.79, 4.77, 30.96], [2.03, 3.14, 30.86], [0.47, 1.92, 28.88], [0.79, 4.76, 28.89], [-0.77, 3.54, 28.71], [2.03, 3.13, 26.81], [0.47, 1.92, 26.68], [0.79, 4.76, 26.68], [-0.78, 3.54, 24.85], [2.07, 3.07, 24.72], [2.03, 3.18, 22.71], [0.64, 1.71, 22.79], [0.64, 4.67, 23.02], [1.72, 3.33, 20.84], [-0.72, 3.88, 20.53]], "relaxed_positions_A": [[-2.41, 7.51, 7.41], [-0.98, 5.35, 8.05], [0.14, 7.7, 8.48], [-2.32, 9.71, 9.36], [-2.32, 7.08, 9.86], [0.13, 9.08, 10.66], [0.16, 6.47, 11.01], [-2.36, 8.44, 12.03], [-2.37, 5.82, 12.31], [0.1, 7.78, 13.32], [0.05, 5.16, 13.59], [-2.44, 7.11, 14.61], [-1.17, 9.35, 15.0], [0.02, 6.51, 15.74], [1.28, 8.75, 16.21], [-2.36, 5.87, 17.14], [-1.46, 8.26, 17.79], [0.21, 6.19, 18.14], [-1.15, 12.39, 7.41], [0.29, 10.23, 8.05], [-4.84, 7.7, 8.48], [-7.29, 9.71, 9.36], [-1.06, 11.96, 9.86], [-4.84, 9.08, 10.66], [-4.82, 6.47, 11.01], [-1.09, 13.32, 12.03], [-1.1, 10.7, 12.31], [-4.88, 7.78, 13.29], [1.32, 10.06, 13.63], [-1.16, 11.98, 14.62], [-6.15, 9.35, 14.96], [1.31, 11.42, 15.86], [-3.69, 8.79, 16.23], [-1.09, 10.72, 17.17], [-0.07, 13.1, 17.65], [1.47, 10.67, 18.22], [1.3, 2.63, 7.41], [-4.68, 10.23, 8.05], [-3.57, 12.58, 8.48], [1.39, 4.83, 9.36], [1.39, 2.21, 9.86], [3.84, 4.21, 10.66], [-3.55, 11.34, 11.01], [1.35, 3.56, 12.03], [-6.08, 10.7, 12.31], [-3.61, 12.66, 13.3], [-3.65, 10.06, 13.61], [1.28, 2.23, 14.61], [2.54, 4.47, 14.96], [-3.66, 11.42, 15.82], [4.99, 3.92, 16.23], [-6.08, 10.74, 17.12], [2.41, 3.38, 17.63], [-3.51, 10.81, 18.22], [2.56, 7.51, 7.41], [4.0, 5.35, 8.05], [-1.13, 2.83, 8.48], [-3.58, 4.83, 9.36], [2.65, 7.08, 9.86], [-1.13, 4.21, 10.66], [-1.11, 1.59, 11.01], [2.62, 8.44, 12.03], [2.61, 5.82, 12.31], [-1.17, 2.9, 13.3], [5.04, 5.18, 13.62], [2.55, 7.1, 14.6], [-2.44, 4.48, 14.98], [-1.21, 1.66, 15.82], [0.03, 3.9, 16.22], [2.63, 5.88, 17.1], [3.61, 8.26, 17.67], [5.21, 6.03, 18.26], [-1.36, 10.86, 31.03], [-1.03, 13.71, 31.0], [0.21, 12.08, 30.9], [-1.35, 10.86, 28.91], [-1.03, 13.7, 28.93], [-2.59, 12.48, 28.75], [0.2, 12.08, 26.84], [-1.36, 10.86, 26.72], [-1.03, 13.7, 26.72], [-2.6, 12.47, 24.84], [0.13, 11.87, 24.74], [0.22, 12.1, 22.76], [-1.3, 10.83, 22.41], [-1.12, 13.62, 23.04], [0.29, 12.59, 20.93], [-2.3, 12.54, 20.65], [1.11, 7.61, 31.03], [1.44, 10.46, 31.0], [2.68, 8.83, 30.9], [1.12, 7.61, 28.91], [1.44, 10.45, 28.93], [-0.12, 9.23, 28.75], [2.68, 8.82, 26.84], [1.12, 7.61, 26.72], [1.44, 10.45, 26.72], [-0.11, 9.23, 24.82], [2.81, 8.96, 24.7], [2.71, 8.82, 22.68], [1.15, 7.6, 23.11], [1.46, 10.47, 22.61], [2.45, 8.47, 20.85], [0.01, 9.0, 20.69], [3.59, 4.36, 31.03], [3.92, 7.21, 31.0], [5.15, 5.58, 30.9], [3.59, 4.36, 28.91], [3.91, 7.2, 28.93], [2.35, 5.98, 28.75], [5.15, 5.57, 26.84], [3.59, 4.35, 26.72], [3.91, 7.2, 26.72], [2.38, 5.96, 24.79], [5.11, 5.63, 24.76], [5.18, 5.57, 22.77], [3.48, 4.51, 22.84], [4.05, 7.26, 22.73], [5.23, 5.27, 20.89], [2.53, 5.94, 20.64], [-4.48, 8.43, 31.03], [-4.15, 11.27, 31.0], [-2.91, 9.64, 30.9], [-4.47, 8.42, 28.91], [-4.15, 11.26, 28.93], [-5.71, 10.04, 28.75], [-2.92, 9.64, 26.84], [-4.48, 8.42, 26.72], [-4.15, 11.26, 26.72], [-5.71, 10.08, 24.78], [-2.76, 9.76, 24.7], [-2.9, 9.68, 22.69], [-4.46, 8.43, 23.13], [-4.05, 11.38, 22.7], [-3.29, 9.44, 20.87], [-5.72, 10.22, 20.64], [-2.0, 5.17, 31.03], [-1.68, 8.02, 31.0], [-0.44, 6.39, 30.9], [-2.0, 5.17, 28.91], [-1.68, 8.01, 28.93], [-3.24, 6.79, 28.75], [-0.44, 6.39, 26.84], [-2.0, 5.17, 26.72], [-1.68, 8.01, 26.72], [-3.25, 6.79, 24.83], [-0.64, 6.36, 24.74], [-0.41, 6.39, 22.77], [-2.02, 5.23, 22.42], [-1.64, 8.03, 22.65], [0.02, 6.37, 20.91], [-3.37, 7.0, 20.77], [0.47, 1.92, 31.03], [0.8, 4.77, 31.0], [2.03, 3.14, 30.9], [0.47, 1.92, 28.91], [0.8, 4.76, 28.93], [-0.77, 3.54, 28.75], [2.03, 3.13, 26.84], [0.47, 1.92, 26.72], [0.79, 4.76, 26.72], [-0.77, 3.54, 24.84], [2.06, 3.07, 24.76], [2.03, 3.17, 22.74], [0.59, 1.77, 22.8], [0.69, 4.69, 23.02], [1.79, 3.34, 20.87], [-0.69, 3.83, 20.55]], "largest_force_eV_per_A": 0.033}, "run_times": ["structure search with the learned potential PET-MAD and D3 (168 atoms): 273 s on 16 vCPUs (Intel Xeon).", "r²SCAN+rVV10 relaxation of a slab in our DFT code, 2 runs (72 to 168 atoms): 70 to 417 s each on 16 vCPUs (AMD EPYC).", "r²SCAN+rVV10 single point of a slab in our DFT code (168 atoms): 225 s on 60 vCPUs (AMD EPYC).", "r²SCAN+rVV10 single point of a slab in our DFT code (72 atoms): 88 s on 16 vCPUs (AMD EPYC).", "r²SCAN+rVV10 relaxation of a slab in our DFT code, 5 runs (96 to 168 atoms): 483 to 4,501 s each on 16 vCPUs (AMD EPYC).", "r²SCAN+rVV10 single point of a slab in our DFT code, 2 runs (96 atoms): 335 to 339 s each on 16 vCPUs (AMD EPYC).", "r²SCAN+rVV10 single point of a slab in our DFT code (168 atoms): 1,745 s on 60 vCPUs (Intel Xeon)."]}